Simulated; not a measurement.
{"formula": "SnV2O7", "space_group": "Pa-3", "property": "infrared spectrum", "method": {"name": "r²SCAN, from the harmonic vibrations at Γ and the Born charges", "program": "dft", "known_error": "In our tests of r²SCAN on 200 measured infrared and Raman lines of 41 crystals, half of the frequencies were within 1.6% and nine in ten within 7%, soft ones worst, but no intensity was compared with a measurement."}, "notes": ["By symmetry, the optical modes are 4Ag + 4Eg + 12Tg, seen in Raman spectra alone; 17Tu, seen in infrared spectra alone; and 6Au + 6Eu, seen in neither.", "Only a few kinds of bond are examined in naming a mode's motion, so it may also stretch others.", "The lines are at their harmonic, transverse frequencies. Stability away from Γ wasn't calculated. Intensities are areas, averaged over directions and for a mole of the formula as it's written. A relative one has the largest as 100, and is null where symmetry forbids the line. Only the main shares of the kinetic energy are given.", "The values leave out spin–orbit coupling.", "The remaining notes are on the crystal's structure and ground state.", "In our tests on thirteen oxides of pentavalent V, the gap in r²SCAN was from 13% narrower than the measured one to 30% wider, and more often wider."], "values": {"infrared_active_lines": 17, "strongest_line_cm-1": 894, "its_intensity_km_per_mol": 7142, "total_intensity_km_per_mol": 12667, "highest_polar_longitudinal_frequency_cm-1": 1046, "lines": [{"frequency_cm-1": 56, "symmetry": "Au", "relative_intensity": null, "raman_active": false, "kinetic_energy": "O 54%, Sn 25%, V 22%"}, {"frequency_cm-1": 58, "symmetry": "Eu", "relative_intensity": null, "raman_active": false, "kinetic_energy": "O 56%, Sn 28%, V 15%"}, {"frequency_cm-1": 63, "symmetry": "Tu", "relative_intensity": 0, "raman_active": false, "kinetic_energy": "O 53%, V 23%, Sn 23%"}, {"frequency_cm-1": 84, "symmetry": "Tu", "relative_intensity": 0, "raman_active": false, "kinetic_energy": "O 70%, V 19%", "motion": "bends V₂O₇ groups"}, {"frequency_cm-1": 96, "symmetry": "Au", "relative_intensity": null, "raman_active": false, "kinetic_energy": "O 66%, V 29%", "motion": "shifts V₂O₇ groups"}, {"frequency_cm-1": 99, "symmetry": "Tg", "relative_intensity": null, "raman_active": true, "kinetic_energy": "O 100%", "motion": "turns V₂O₇ groups"}, {"frequency_cm-1": 107, "symmetry": "Tu", "relative_intensity": 0, "raman_active": false, "kinetic_energy": "O 75%", "motion": "bends V₂O₇ groups"}, {"frequency_cm-1": 126, "symmetry": "Eu", "relative_intensity": null, "raman_active": false, "kinetic_energy": "O 61%, Sn 26%"}, {"frequency_cm-1": 145, "symmetry": "Tu", "relative_intensity": 0, "raman_active": false, "kinetic_energy": "O 47%, Sn 37%, V 16%"}, {"frequency_cm-1": 160, "symmetry": "Tu", "relative_intensity": 0, "raman_active": false, "kinetic_energy": "O 79%, Sn 18%", "motion": "bends V₂O₇ groups"}, {"frequency_cm-1": 162, "symmetry": "Tg", "relative_intensity": null, "raman_active": true, "kinetic_energy": "O 94%", "motion": "turns V₂O₇ groups"}, {"frequency_cm-1": 185, "symmetry": "Ag", "relative_intensity": null, "raman_active": true, "kinetic_energy": "O 92%"}, {"frequency_cm-1": 186, "symmetry": "Eg", "relative_intensity": null, "raman_active": true, "kinetic_energy": "O 73%, V 27%"}, {"frequency_cm-1": 201, "symmetry": "Tg", "relative_intensity": null, "raman_active": true, "kinetic_energy": "O 81%, V 19%", "motion": "bends V₂O₇ groups"}, {"frequency_cm-1": 208, "symmetry": "Tu", "relative_intensity": 2, "raman_active": false, "kinetic_energy": "Sn 59%, O 40%"}, {"frequency_cm-1": 236, "symmetry": "Ag", "relative_intensity": null, "raman_active": true, "kinetic_energy": "O 96%", "motion": "turns V₂O₇ groups"}, {"frequency_cm-1": 239, "symmetry": "Tg", "relative_intensity": null, "raman_active": true, "kinetic_energy": "O 70%, V 30%", "motion": "turns V₂O₇ groups"}, {"frequency_cm-1": 239, "symmetry": "Au", "relative_intensity": null, "raman_active": false, "kinetic_energy": "Sn 56%, O 42%"}, {"frequency_cm-1": 247, "symmetry": "Eu", "relative_intensity": null, "raman_active": false, "kinetic_energy": "O 66%, Sn 28%"}, {"frequency_cm-1": 252, "symmetry": "Tu", "relative_intensity": 5, "raman_active": false, "kinetic_energy": "O 67%, Sn 27%"}, {"frequency_cm-1": 260, "symmetry": "Tu", "relative_intensity": 12, "raman_active": false, "kinetic_energy": "O 66%, Sn 24%"}, {"frequency_cm-1": 264, "symmetry": "Eg", "relative_intensity": null, "raman_active": true, "kinetic_energy": "O 90%", "motion": "bends V₂O₇ groups"}, {"frequency_cm-1": 264, "symmetry": "Tg", "relative_intensity": null, "raman_active": true, "kinetic_energy": "O 85%", "motion": "bends V₂O₇ groups"}, {"frequency_cm-1": 275, "symmetry": "Tg", "relative_intensity": null, "raman_active": true, "kinetic_energy": "O 74%, V 26%", "motion": "bends V₂O₇ groups"}, {"frequency_cm-1": 309, "symmetry": "Tu", "relative_intensity": 0, "raman_active": false, "kinetic_energy": "O 96%", "motion": "bends V₂O₇ groups"}, {"frequency_cm-1": 313, "symmetry": "Eu", "relative_intensity": null, "raman_active": false, "kinetic_energy": "O 97%", "motion": "bends V₂O₇ groups"}, {"frequency_cm-1": 318, "symmetry": "Tu", "relative_intensity": 1, "raman_active": false, "kinetic_energy": "O 94%", "motion": "bends V₂O₇ groups"}, {"frequency_cm-1": 352, "symmetry": "Eg", "relative_intensity": null, "raman_active": true, "kinetic_energy": "O 69%, V 31%", "motion": "bends V₂O₇ groups"}, {"frequency_cm-1": 374, "symmetry": "Au", "relative_intensity": null, "raman_active": false, "kinetic_energy": "O 59%, V 28%", "motion": "bends V₂O₇ groups"}, {"frequency_cm-1": 374, "symmetry": "Tg", "relative_intensity": null, "raman_active": true, "kinetic_energy": "O 80%, V 20%", "motion": "bends V₂O₇ groups"}, {"frequency_cm-1": 376, "symmetry": "Tu", "relative_intensity": 3, "raman_active": false, "kinetic_energy": "O 58%, V 26%, Sn 16%", "motion": "bends V₂O₇ groups"}, {"frequency_cm-1": 393, "symmetry": "Tg", "relative_intensity": null, "raman_active": true, "kinetic_energy": "O 55%, V 45%", "motion": "bends V₂O₇ groups"}, {"frequency_cm-1": 406, "symmetry": "Eu", "relative_intensity": null, "raman_active": false, "kinetic_energy": "O 47%, V 36%, Sn 16%", "motion": "bends V₂O₇ groups"}, {"frequency_cm-1": 407, "symmetry": "Tu", "relative_intensity": 0, "raman_active": false, "kinetic_energy": "O 48%, V 35%, Sn 17%", "motion": "bends V₂O₇ groups"}, {"frequency_cm-1": 410, "symmetry": "Tu", "relative_intensity": 2, "raman_active": false, "kinetic_energy": "O 50%, V 37%", "motion": "bends V₂O₇ groups"}, {"frequency_cm-1": 495, "symmetry": "Ag", "relative_intensity": null, "raman_active": true, "kinetic_energy": "V 82%, O 18%", "motion": "stretches V–O symmetrically"}, {"frequency_cm-1": 501, "symmetry": "Tg", "relative_intensity": null, "raman_active": true, "kinetic_energy": "V 77%, O 23%", "motion": "stretches V–O symmetrically"}, {"frequency_cm-1": 779, "symmetry": "Tu", "relative_intensity": 42, "raman_active": false, "kinetic_energy": "O 80%, V 20%", "motion": "stretches V–O"}, {"frequency_cm-1": 782, "symmetry": "Au", "relative_intensity": null, "raman_active": false, "kinetic_energy": "O 81%, V 19%", "motion": "stretches V–O"}, {"frequency_cm-1": 825, "symmetry": "Eg", "relative_intensity": null, "raman_active": true, "kinetic_energy": "O 68%, V 32%", "motion": "stretches V–O antisymmetrically"}, {"frequency_cm-1": 833, "symmetry": "Tg", "relative_intensity": null, "raman_active": true, "kinetic_energy": "O 67%, V 33%", "motion": "stretches V–O antisymmetrically"}, {"frequency_cm-1": 894, "symmetry": "Tu", "relative_intensity": 100, "raman_active": false, "kinetic_energy": "O 73%, V 27%", "motion": "stretches V–O antisymmetrically"}, {"frequency_cm-1": 899, "symmetry": "Eu", "relative_intensity": null, "raman_active": false, "kinetic_energy": "O 72%, V 28%", "motion": "stretches V–O antisymmetrically"}, {"frequency_cm-1": 902, "symmetry": "Tu", "relative_intensity": 8, "raman_active": false, "kinetic_energy": "O 73%, V 27%", "motion": "stretches V–O antisymmetrically"}, {"frequency_cm-1": 984, "symmetry": "Tg", "relative_intensity": null, "raman_active": true, "kinetic_energy": "O 91%", "motion": "stretches V–O symmetrically"}, {"frequency_cm-1": 1004, "symmetry": "Au", "relative_intensity": null, "raman_active": false, "kinetic_energy": "O 99%", "motion": "stretches V–O"}, {"frequency_cm-1": 1006, "symmetry": "Tu", "relative_intensity": 0, "raman_active": false, "kinetic_energy": "O 98%", "motion": "stretches V–O"}, {"frequency_cm-1": 1023, "symmetry": "Ag", "relative_intensity": null, "raman_active": true, "kinetic_energy": "O 94%", "motion": "stretches V–O symmetrically"}, {"frequency_cm-1": 1055, "symmetry": "Tg", "relative_intensity": null, "raman_active": true, "kinetic_energy": "O 80%, V 20%", "motion": "stretches V–O antisymmetrically"}]}, "structure": {"cell": {"a": 8.77}, "sites": [["Sn", "4a", 0, 0, 0], ["V", "8c", 0.3839, 0.3839, 0.3839], ["O", "4b", 0.5, 0.5, 0.5], ["O", "24d", 0.0616, 0.7011, 0.4033]], "relaxed_in": "r²SCAN", "starting_structure": "a calculated one from the Materials Project"}, "ground_state": {"method": "r²SCAN", "program": "dft", "energy_above_hull_meV_per_atom": 0, "magnetic_order": "none"}, "notes_on_the_results": {"notes": ["The Born charges, as means over directions and each element's atoms, are 6.03 for Sn, 4.23 for V and −2.07 for O. A line's dipole needn't follow from the mean Born charges, since their principal values run from −5.70 to −0.41 for O. A flat surface's strongest phonon polariton, at which the permittivity is −1, lies at 1015 cm⁻¹."]}, "run_times": {"this_property": ["r²SCAN DFPT Γ-point phonons, permittivity and Born charges with their ground state (40 atoms, 3×3×3 k-mesh, further k-points of its own for the field's response): 8.6 min on 4 vCPUs (Intel Xeon 6975P-C)."]}}